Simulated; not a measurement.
{"molecule": "ZnEt(OtBu)", "what": "The cross section and rate for the ionisation of (tert-butoxo)(ethyl)zinc by electrons, with its polarisability, in the gas", "formula": "C6H14OZn", "ligands": {"Et": "ethyl", "OtBu": "tert-butoxo"}, "about": "Each species is calculated as one molecule in vacuum, in its lowest form found. Molecules are chosen to fill series, and some have never been made.", "series": ["The ions of Zn(OtBu)X, in the gas", "The ions of ZnEtX, in the gas", "The ions of ZnEt₂₋ₙ(OtBu)ₙ, in the gas"], "method": {"structure": "The lowest form found of the neutral, a singlet, from starts that the learned potential OrbMol-v2 proposed. It was relaxed in ωB97X-D3(BJ), in PySCF.", "cross_section": "The binary-encounter-Bethe (BEB) model of Kim and Rudd (Phys. Rev. A 50, 3954), a formula with no fitted constant, on the binding and kinetic energies of Hartree–Fock orbitals from PySCF 2.15.1. Those are in def2-TZVP. The level with the largest share (97%) of the orbital that ωB97X-D3(BJ)'s ion lacks is moved to ωB97M-V's vertical ionisation energy, as is any that lies above that, and the others keep Hartree–Fock's energies, which are often too deep. The rates depend strongly on those levels, so they're rougher than the peak. It's the total over all the ions that a collision gives, but leaves out excitation followed by autoionisation. Orbitals of like energies are listed together. Atoms beyond Ne have that basis uncontracted, and SBKJC core potentials, after Huo and Kim (Chem. Phys. Lett. 319, 576). Ionisation from those cores is left out.", "on_G₀W₀'s_levels": "The same sum, on ωB97X-D3(BJ)'s orbitals in that basis, with their binding energies from PySCF's G₀W₀ (density-fitted, by analytic continuation), and with no level moved. Each estimates a band of the photoelectron spectrum, without spin–orbit coupling, though beyond about 20 eV a real band often breaks up into satellites. Levels that DFT puts deeper than 40 eV only keep DFT's energies, and are marked so. A level's make-up is Löwdin's, in the free atoms' orbitals.", "dipole_and_polarisability": "ωB97M-V without its VV10 term, in PySCF, with all electrons in x2c-TZVPPall and diffuse functions. The polarisability is the electronic part alone, from the dipole in small static fields."}, "checks_against_measurements": ["On 13 measured peak cross sections of main-group molecules (etchants, CO2 and halides of Si, Ga, Ge and Sn), BEB on Hartree–Fock's levels is off by a mean of 1.54 Å² (20.6%), and it misses the limits that were set beforehand (20% in values, 50% in their differences, and 85% of those with the right sign). Its mean signed error is -9.8%, and its largest is 3.71 Å². Its differences between related molecules are 38% off, and 10 of the 11 that are clearly not zero have the right sign. On those 13, BEB on G₀W₀'s levels is off by 22.7%, and misses the limits too. On 7 more (alcohols, oxides of nitrogen and C2H2), which are too few to judge, the two are off by 12.5% and 20.6%, or 16.1% and 19.5% with a rough value for SiMe4.", "The rates, and the cross sections away from the peak, aren't checked.", "On 240 measured photoelectron bands up to 20 eV, of 50 small closed-shell molecules with no metal (matched in order), G₀W₀ is off by a mean of 0.24 eV (1.6%) and at most 1.0 eV, which passes the limit of 3% that was set beforehand. On 58 measured first bands of closed shells, many with heavy atoms, G₀W₀ is off by a mean of 0.15 eV (1.3%) and at most 0.5 eV, which passes the limit of 3% that was set beforehand. Radicals' aren't checked.", "On 16 measured polarisabilities (of hydrides, halides, three metallocenes and OsO4), ωB97M-V is off by a mean of 0.31 Å³ (3.6%), which passes the limit of 6% that was set beforehand, as do its trends. It had no case like this one, so this counts as unchecked."], "vertical_ionisation_energy_eV": {"ωB97M-V": 9.05, "PBE0-D3(BJ)": 8.85, "r²SCAN-D4": 8.66, "B2GP-PLYP-D3(BJ)": 9.15}, "Hartree–Fock_orbitals_[binding_eV,kinetic_eV,electrons]": [[10.2, 36.3, 2], [10.8, 57.1, 2, "moved to the ionisation energy"], [11.2, 50.5, 2], [13.1, 33.7, 4], [13.2, 38.0, 2], [13.6, 43.1, 2], [13.8, 28.5, 2], [13.8, 35.1, 2], [14.8, 28.6, 2], [14.8, 32.0, 2], [15.4, 28.3, 2], [16.1, 26.9, 2], [16.5, 31.7, 4], [16.6, 41.3, 2], [19.6, 87.7, 2], [21.0, 205.4, 2], [21.5, 299.3, 6], [21.6, 263.5, 2], [22.7, 79.8, 2], [25.2, 35.0, 4], [27.3, 35.6, 2], [28.3, 43.4, 2], [35.0, 67.2, 2], [106.0, 151.2, 6], [158.3, 79.2, 2], [305.3, 436.0, 12], [557.7, 794.5, 2]], "BEB_cross_section_Å²": {"10 eV": 0.107, "12 eV": 0.605, "15 eV": 2.1, "20 eV": 6.33, "30 eV": 12.8, "50 eV": 18.5, "70 eV": 20.0, "100 eV": 19.9, "200 eV": 16.3, "500 eV": 9.99, "1000 eV": 6.2}, "its_peak": {"eV": 80, "Å²": 20.2}, "BEB_rate_coefficient_for_Maxwellian_electrons_m³_per_s": {"kT = 2 eV": {"value": 3.8e-16, "with_the_methods'_highest_and_lowest_ionisation_energies": [3.7e-16, 4.2e-16]}, "kT = 3 eV": {"value": 3.2e-15, "with_the_methods'_highest_and_lowest_ionisation_energies": [3.2e-15, 3.4e-15]}, "kT = 5 eV": {"value": 2.3e-14, "with_the_methods'_highest_and_lowest_ionisation_energies": [2.2e-14, 2.3e-14]}, "kT = 10 eV": {"value": 1.3e-13, "with_the_methods'_highest_and_lowest_ionisation_energies": [1.3e-13, 1.3e-13]}}, "on_G₀W₀'s_levels": {"G₀W₀_levels_[binding_eV,kinetic_eV,electrons,make-up]": [[9.4, 64.1, 2, "72% O 2p"], [9.5, 49.5, 2, "43% C 2p, 42% O 2p"], [10.4, 46.0, 2, "43% C 2p, 22% O 2p"], [12.2, 38.7, 4, "59% C 2p, 28% H 1s"], [12.5, 31.0, 2, "51% C 2p, 45% H 1s"], [12.7, 52.9, 2, "45% C 2p, 24% O 2p"], [13.0, 29.2, 2, "57% C 2p, 42% H 1s"], [13.0, 37.5, 2, "69% C 2p"], [13.9, 31.2, 2, "58% C 2p, 35% H 1s"], [13.9, 35.2, 2, "55% C 2p, 31% H 1s"], [14.5, 43.9, 2, "61% C 2p, 27% H 1s"], [15.2, 42.7, 4, "60% C 2p, 27% H 1s"], [15.2, 53.2, 4, "55% C 2p, 22% H 1s"], [16.8, 255.1, 8, "82% Zn 3d"], [16.9, 296.9, 2, "97% Zn 3d"], [18.3, 83.1, 2, "21% O 2p"], [20.2, 42.8, 2, "38% C 2s, 35% H 1s"], [22.3, 35.6, 4, "48% C 2s, 32% H 1s"], [23.9, 35.9, 2, "61% C 2s, 30% H 1s"], [24.5, 44.9, 2, "49% C 2s"], [29.4, 66.4, 2, "59% O 2s"], [90.4, 150.5, 6, "100% Zn 3p", "DFT's"], [137.7, 78.8, 2, "99% Zn 3s", "DFT's"], [279.4, 435.5, 12, "99% C 1s", "DFT's"], [521.6, 793.9, 2, "100% O 1s", "DFT's"]], "BEB_cross_section_Å²": {"10 eV": 0.105, "12 eV": 0.685, "15 eV": 2.73, "20 eV": 7.46, "30 eV": 14.5, "50 eV": 20.5, "70 eV": 22.1, "100 eV": 21.9, "200 eV": 18.0, "500 eV": 11.1, "1000 eV": 6.9}, "its_peak": {"eV": 80, "Å²": 22.2}, "BEB_rate_coefficient_for_Maxwellian_electrons_m³_per_s": {"kT = 2 eV": 4.6e-16, "kT = 3 eV": 3.9e-15, "kT = 5 eV": 2.7e-14, "kT = 10 eV": 1.4e-13}, "agreement": "Its first level, at 9.39 eV, is 4% above ωB97M-V's vertical ionisation energy. Its peak is 10% above that on Hartree–Fock's levels, and its rate at kT = 3 eV is 21% above theirs."}, "in_ωB97M-V": {"dipole_moment_D": 1.35, "mean_polarisability_Å³": 15.7}, "atoms_in_ωB97X-D3(BJ)_Å": "Zn 0.000 0.000 0.000; C 0.215 1.560 -2.465; C 0.642 0.237 -1.811; H 0.602 1.653 -3.494; H -0.882 1.655 -2.524; H 0.583 2.435 -1.903; H 0.289 -0.616 -2.417; H 1.743 0.158 -1.799; C -2.890 0.169 1.556; C -1.576 0.430 2.305; C -1.678 -0.088 3.743; C -1.261 1.932 2.307; O -0.519 -0.282 1.682; H -2.824 0.547 0.519; H -3.092 -0.912 1.516; H -3.745 0.669 2.040; H -1.880 -1.170 3.738; H -2.484 0.419 4.299; H -0.727 0.079 4.270; H -0.296 2.113 2.805; H -2.039 2.514 2.826; H -1.193 2.313 1.271", "run_times": ["ωB97X-D3(BJ) relaxations of a neutral species, with its vibrations, and its single points in four functionals and with spin–orbit coupling, and its ions at that structure, its Hartree–Fock orbitals and its dipole in small fields, in PySCF (22 atoms): 1,024 s on 8 vCPUs (AMD EPYC).", "ωB97X-D3(BJ) single points of a neutral and its cation, with the neutral's Hartree–Fock orbitals and G0W0 levels, in PySCF (22 atoms): 135 s on 8 vCPUs (AMD EPYC)."]}